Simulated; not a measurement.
{"material": "amorphous SiO₂/largely crystalline HfO₂ with an oxide layer of 50% Hg and 50% La", "family": "dipole layers between amorphous silica and largely crystalline hafnia", "design": {"dopant": "La", "codopant": "Hg", "share": 50}, "added_cations_1e14_per_cm2": {"Hg": 3.63, "La": 3.63}, "method": "Learned potentials made this structure. NEP89 quenched the two films, and PET-MAD relaxed them, and then, with every mass set to 25 u, melted the middle of the stack at 5000 K, held it at 3200 K for 4.5 ps, cooled it to 1400 K in 9 ps and then to 100 K, and relaxed it. r²SCAN at 500 eV (PAW, Γ point, dipole correction) then relaxed it for up to 12 steps, towards 0.12 eV/Å. Atoms tagged 0 stayed where the potentials put them, and those tagged 2 moved as one body. The undoped stacks' and crystalline oxides' values were calculated beforehand in the DFT code, with the same PAW files. A threshold shift is the vacuum step of a blank, which is the same stack with a layer of HfO₂, less this stack's.", "check_against_measurements": "This method missed its check: for six elements, differences between mean shifts were 0.32 V off, where 0.25 was allowed and predicting no change gives 0.44. That supports a large change's direction, and not its size. The other quantities are unchecked. No measured shift was compared for Hg.", "limits": "There is no silicon channel, gate metal or fixed charge, and the layer was put at the interface by hand. The potentials have no explicit long-range electrostatics. PET-MAD's energies favour large dipoles more than r²SCAN's do, so it probably exaggerates differences between layers. The slab's free faces can set its gap. The melt's height is fixed by an assumed volume for each oxide, which the added thickness mostly repeats.", "note": "This is one small glass. Its step scatters from glass to glass by 0.6 to 1.2 V, depending on the layer, so only the mean of many is a prediction. A state's shares are as the DFT code divides it among the atoms, and another division would give other shares.", "zero_of_the_shifts": "The blank only adds HfO₂ to HfO₂, which should shift nothing, yet its vacuum step lies 0.26 ± 0.05 V from that of the stack with no layer, for an unknown cause. So the zero of these shifts is unsure by about that much, and those from the blank were mostly more negative than the measured ones.", "r2SCAN": {"vacuum_step_hafnia_less_silica_eV": -1.124, "slab_gap_eV": 2.066, "highest_filled_state_shares": {"O": 0.93, "Si": 0.0, "Hf": 0.06, "Hg": 0.01, "La": 0.0}, "lowest_empty_state_shares": {"O": 0.49, "Si": 0.01, "Hf": 0.04, "Hg": 0.44, "La": 0.02}, "threshold_shift_V": -0.245, "largest_force_left_eV_per_angstrom": 0.915, "dopants": {"Hg": {"effective_coordination_number": 2.87, "oxygen_bond_angstrom": 2.153, "share_of_its_oxygens_on_Si": 0.25, "share_of_its_oxygens_on_Hf": 0.75}, "La": {"effective_coordination_number": 5.15, "oxygen_bond_angstrom": 2.396, "share_of_its_oxygens_on_Si": 0.26, "share_of_its_oxygens_on_Hf": 0.68}}, "Si_O_Si_bridges": 45, "oxygens_on_one_Si": 6, "O_O_bonds": 0}, "structure_from_the_learned_potentials": {"cell_angstrom": [10.5, 10.5, 29.0], "elements": "O O Si O O O O Si Si O O Si O O O Si O O Si Si Si O O Si O O O Si O O Si Si O O O O O Si Si O O O Si Si O O Si O O Si O O O O O O O O O Si O Si Si O O O O Si Si O O Si Hf O O O Hf Hf O O O Hf O Hf O Hf Hf O O Hf Hf O O O O Hf O O O O Hf Hf O Hf Hf O O O O O O O O O Hf Hf Hf Hf O O O O O Hf O O Hf O O O O Hf O O O Hf Hf O O O Hf O O O O O O Hg O La Hg O Hg O O La O O La O La Hg", "tags": "100010111010110001101101111100110011101101010001000101011110010100001000112212121111212222222122211212122112112211121222122111111112122211221221111111111111111111", "positions_angstrom": [[9.721, 2.979, 10.077], [0.514, 7.755, 7.983], [7.578, 5.099, 6.021], [5.448, 2.96, 7.375], [10.26, 0.713, 11.251], [6.96, 9.418, 5.804], [10.153, 8.622, 11.205], [8.504, 3.6, 10.976], [2.648, 0.555, 9.415], [1.35, 4.02, 5.437], [1.454, 9.759, 12.735], [0.034, 3.964, 6.421], [1.328, 1.503, 9.388], [3.989, 9.757, 13.282], [3.249, 5.728, 5.667], [6.077, 6.374, 8.275], [7.47, 6.648, 5.447], [9.671, 6.532, 9.54], [10.284, 1.491, 9.846], [3.808, 7.034, 6.431], [5.696, 3.532, 10.783], [7.154, 3.672, 10.068], [5.039, 7.69, 5.602], [6.889, 1.266, 11.925], [9.556, 10.194, 13.482], [8.389, 8.946, 9.24], [7.44, 0.39, 10.677], [4.692, 5.644, 12.644], [6.71, 7.757, 7.708], [0.316, 5.029, 7.613], [7.067, 9.9, 9.462], [2.946, 9.524, 12.096], [4.504, 6.445, 7.805], [2.979, 3.756, 7.508], [8.062, 2.426, 12.076], [3.083, 0.142, 10.896], [8.927, 4.879, 11.758], [4.164, 3.02, 8.332], [9.073, 7.862, 10.26], [0.284, 8.983, 20.03], [4.05, 3.232, 5.184], [1.792, 6.162, 9.672], [5.555, 2.891, 5.769], [10.454, 9.886, 12.18], [9.461, 0.794, 8.615], [3.743, 1.508, 8.741], [9.966, 0.881, 7.086], [5.947, 8.893, 10.182], [0.534, 10.145, 6.773], [2.902, 4.169, 5.917], [2.411, 9.718, 8.512], [6.098, 6.31, 9.866], [6.595, 4.036, 5.257], [5.666, 4.485, 12.075], [0.008, 2.388, 6.809], [6.726, 0.594, 13.35], [5.504, 7.077, 12.327], [3.415, 5.595, 11.667], [2.884, 8.092, 11.297], [0.559, 6.25, 8.624], [9.084, 4.483, 5.855], [6.302, 7.492, 10.976], [1.488, 8.949, 7.427], [4.55, 3.811, 9.679], [8.576, 0.774, 6.275], [6.12, 1.372, 5.594], [6.996, 5.216, 7.556], [7.029, 0.372, 6.53], [2.214, 6.594, 11.238], [2.605, 8.134, 6.541], [6.599, 0.377, 8.154], [6.583, 7.89, 6.084], [3.816, 4.215, 15.864], [3.096, 9.023, 20.133], [6.417, 5.528, 23.808], [1.498, 0.28, 22.002], [6.783, 5.643, 18.224], [2.609, 9.027, 22.284], [5.11, 5.206, 17.035], [9.275, 3.778, 21.803], [0.042, 5.443, 19.708], [3.795, 3.838, 19.59], [8.188, 7.284, 18.112], [9.415, 3.819, 19.606], [3.975, 2.03, 23.772], [3.973, 0.517, 19.651], [0.023, 0.276, 23.389], [4.028, 0.28, 21.808], [9.224, 2.029, 23.763], [2.612, 2.029, 22.292], [7.859, 5.527, 22.28], [9.222, 5.532, 23.759], [6.419, 9.023, 23.808], [5.235, 5.288, 19.653], [1.166, 2.028, 23.816], [5.274, 0.274, 23.393], [4.026, 3.777, 21.808], [0.055, 2.043, 19.532], [10.044, 3.781, 17.612], [6.745, 3.775, 22.001], [4.044, 7.029, 19.672], [5.272, 7.274, 23.386], [5.702, 7.548, 18.656], [5.273, 3.776, 23.394], [7.861, 2.026, 22.286], [2.759, 5.554, 20.178], [0.328, 7.538, 17.905], [1.496, 3.778, 22.002], [8.083, 1.886, 20.18], [7.032, 2.063, 16.517], [9.273, 7.276, 21.797], [6.745, 0.276, 21.998], [7.674, 5.263, 16.387], [6.877, 9.499, 16.398], [6.884, 1.753, 18.501], [0.02, 3.777, 23.391], [9.564, 7.16, 19.648], [2.609, 5.529, 22.286], [1.165, 5.53, 23.81], [9.277, 0.281, 21.801], [5.765, 10.436, 18.967], [4.023, 7.275, 21.802], [6.418, 2.024, 23.812], [7.054, 8.996, 18.363], [5.117, 2.307, 19.26], [1.856, 4.65, 15.59], [9.642, 0.246, 19.687], [7.619, 3.711, 18.461], [2.973, 3.667, 17.812], [0.307, 10.337, 17.827], [4.049, 2.342, 15.412], [0.02, 7.277, 23.383], [3.038, 7.527, 17.949], [1.492, 7.278, 21.991], [3.976, 9.025, 23.758], [7.859, 9.026, 22.278], [8.521, 3.471, 16.319], [8.155, 9.026, 20.147], [6.743, 7.277, 21.991], [1.167, 9.024, 23.808], [1.66, 9.002, 18.527], [9.224, 9.028, 23.754], [3.974, 5.53, 23.764], [8.043, 5.614, 20.112], [9.268, 3.893, 14.514], [9.897, 1.608, 15.931], [2.896, 0.15, 18.039], [4.488, 7.482, 16.174], [8.895, 7.712, 14.763], [9.194, 9.841, 15.863], [9.599, 1.925, 13.715], [4.397, 5.376, 14.196], [1.042, 5.927, 16.9], [2.78, 2.071, 20.209], [1.042, 6.424, 12.288], [5.168, 0.414, 14.943], [5.55, 2.022, 11.382], [8.306, 0.227, 18.176], [1.225, 2.08, 17.381], [7.89, 7.491, 11.34], [9.782, 5.929, 13.518], [6.869, 7.329, 15.112]]}, "structure_after_r2SCAN": {"cell_angstrom": [10.5, 10.5, 29.0], "elements": "O O Si O O O O Si Si O O Si O O O Si O O Si Si Si O O Si O O O Si O O Si Si O O O O O Si Si O O O Si Si O O Si O O Si O O O O O O O O O Si O Si Si O O O O Si Si O O Si Hf O O O Hf Hf O O O Hf O Hf O Hf Hf O O Hf Hf O O O O Hf O O O O Hf Hf O Hf Hf O O O O O O O O O Hf Hf Hf Hf O O O O O Hf O O Hf O O O O Hf O O O Hf Hf O O O Hf O O O O O O Hg O La Hg O Hg O O La O O La O La Hg", "tags": "100010111010110001101101111100110011101101010001000101011110010100001000112212121111212222222122211212122112112211121222122111111112122211221221111111111111111111", "positions_angstrom": [[9.674, 2.985, 10.052], [0.514, 7.755, 7.983], [7.578, 5.099, 6.021], [5.448, 2.96, 7.375], [10.372, 0.76, 11.204], [6.96, 9.418, 5.804], [10.059, 8.683, 11.268], [8.496, 3.565, 11.016], [2.615, 0.586, 9.361], [1.35, 4.02, 5.437], [1.495, 9.65, 12.652], [0.034, 3.964, 6.421], [1.323, 1.566, 9.289], [4.003, 9.562, 13.075], [3.249, 5.728, 5.667], [6.077, 6.374, 8.275], [7.47, 6.648, 5.447], [9.726, 6.551, 9.602], [10.3, 1.531, 9.798], [3.808, 7.034, 6.431], [5.649, 3.482, 10.897], [7.104, 3.672, 10.192], [5.039, 7.69, 5.602], [6.969, 1.193, 11.952], [9.731, 10.444, 13.496], [8.393, 8.934, 9.222], [7.466, 0.374, 10.66], [4.604, 5.69, 12.578], [6.71, 7.757, 7.708], [0.316, 5.029, 7.613], [7.07, 9.886, 9.439], [2.931, 9.451, 11.906], [4.504, 6.445, 7.805], [2.979, 3.756, 7.508], [8.102, 2.368, 12.114], [3.027, 0.196, 10.859], [8.976, 4.832, 11.788], [4.164, 3.02, 8.332], [9.062, 7.877, 10.274], [-0.602, 8.65, 19.712], [4.05, 3.232, 5.184], [1.87, 6.093, 9.527], [5.555, 2.891, 5.769], [10.502, 9.955, 12.16], [9.461, 0.794, 8.615], [3.743, 1.508, 8.741], [9.966, 0.881, 7.086], [5.949, 8.894, 10.174], [0.534, 10.145, 6.773], [2.902, 4.169, 5.917], [2.411, 9.718, 8.512], [6.085, 6.29, 9.866], [6.595, 4.036, 5.257], [5.556, 4.416, 12.223], [0.008, 2.388, 6.809], [6.785, 0.409, 13.341], [5.483, 7.062, 12.298], [3.455, 5.583, 11.464], [2.925, 8.097, 11.01], [0.559, 6.25, 8.624], [9.084, 4.483, 5.855], [6.291, 7.483, 10.954], [1.488, 8.949, 7.427], [4.549, 3.724, 9.742], [8.576, 0.774, 6.275], [6.12, 1.372, 5.594], [6.996, 5.216, 7.556], [7.029, 0.372, 6.53], [2.287, 6.598, 11.031], [2.605, 8.134, 6.541], [6.599, 0.377, 8.154], [6.583, 7.89, 6.084], [3.057, 4.229, 15.548], [2.191, 8.665, 19.79], [5.501, 5.16, 23.472], [0.582, -0.088, 21.666], [5.883, 5.31, 18.026], [1.693, 8.659, 21.948], [4.186, 5.367, 16.784], [8.358, 3.41, 21.468], [-0.87, 5.092, 19.608], [2.903, 3.489, 19.272], [7.319, 6.895, 17.767], [8.527, 3.492, 19.344], [3.058, 1.662, 23.437], [3.12, 0.149, 19.327], [-0.894, -0.092, 23.054], [3.112, -0.087, 21.472], [8.307, 1.662, 23.428], [1.696, 1.662, 21.957], [6.942, 5.159, 21.945], [8.305, 5.164, 23.424], [5.502, 8.655, 23.473], [4.363, 4.854, 19.328], [0.249, 1.66, 23.48], [4.357, -0.094, 23.057], [3.109, 3.409, 21.473], [-0.897, 1.667, 19.257], [9.293, 3.608, 17.42], [5.828, 3.407, 21.666], [3.112, 6.701, 19.284], [4.356, 6.907, 23.051], [4.928, 7.211, 18.672], [4.356, 3.408, 23.058], [6.944, 1.659, 21.95], [1.87, 5.192, 19.802], [-0.452, 7.064, 17.774], [0.579, 3.41, 21.667], [7.141, 1.512, 19.831], [6.358, 1.642, 16.148], [8.356, 6.908, 21.461], [5.829, -0.092, 21.663], [6.654, 4.843, 16.05], [5.69, 8.947, 16.013], [6.02, 1.397, 18.174], [-0.896, 3.41, 23.056], [8.72, 6.81, 19.372], [1.692, 5.161, 21.951], [0.248, 5.162, 23.474], [8.36, -0.087, 21.466], [4.909, 10.086, 18.632], [3.107, 6.907, 21.467], [5.501, 1.656, 23.477], [6.168, 8.624, 18.042], [4.207, 1.95, 18.795], [1.222, 4.783, 14.968], [8.724, -0.167, 19.348], [6.79, 3.36, 18.063], [2.203, 3.481, 17.361], [-0.594, 9.993, 17.503], [3.518, 2.494, 14.88], [-0.896, 6.909, 23.048], [2.262, 7.322, 17.557], [0.575, 6.91, 21.656], [3.059, 8.658, 23.423], [6.942, 8.658, 21.943], [7.869, 3.161, 16.084], [7.276, 8.666, 19.794], [5.826, 6.909, 21.655], [0.25, 8.656, 23.473], [0.788, 8.662, 18.185], [8.308, 8.66, 23.418], [3.057, 5.162, 23.428], [7.146, 5.236, 19.792], [8.855, 3.952, 14.517], [9.142, 1.517, 15.805], [2.022, -0.164, 17.73], [4.203, 7.324, 15.772], [8.786, 7.802, 14.502], [8.213, 9.952, 15.335], [9.806, 2.187, 13.677], [4.026, 5.578, 14.089], [0.347, 5.615, 16.628], [1.874, 1.717, 19.807], [1.12, 6.511, 12.085], [4.725, 0.635, 14.516], [5.584, 1.965, 11.54], [7.387, -0.189, 17.79], [0.437, 1.711, 17.35], [7.871, 7.466, 11.32], [10.023, 5.901, 13.418], [7.425, 6.517, 15.173]]}, "run_times": ["melt and quench of 2 cells with the learned potential PET-MAD, 64 runs (162 atoms): 2,483 to 5,645 s each on 4 vCPUs (AMD EPYC, Intel Xeon).", "r²SCAN relaxation, 117 runs (162 atoms): 129 to 1,489 s each on 16 vCPUs (AMD EPYC, Intel Xeon).", "HSE06 single point, 3 runs (162 atoms): 426 to 849 s each on 16 vCPUs (AMD EPYC, Intel Xeon)."]}